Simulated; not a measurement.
{"formula": "AuAl2", "space_group": "Fm-3m", "property": "core-level binding energy in X-ray photoemission", "of": {"line": "Al 2p3/2"}, "method": {"name": "HSE06 without the valence electrons' spin–orbit coupling, with a core electron lifted to the Fermi level on one atom in a supercell of 24 atoms, and the valence electrons relaxed (ΔSCF)", "program": "dft", "known_error": "In our tests without moments, this calculation in HSE06 missed 25 measured lines of B to Ti by 0.45 eV on average, mostly on the low side."}, "notes": ["The energies are the calculation's own, with no measured line to set their scale. In the supercell, the DFT code's search for a lower state of the electrons was off. Satellites, vibrations and surfaces are left out."], "structure": {"cell": {"a": 6.01}, "sites": [["Au", "4a", 0, 0, 0], ["Al", "8c", 0.25, 0.25, 0.25]], "relaxed_in": "r²SCAN", "starting_structure": "a measured one from the Crystallography Open Database"}, "values": {"binding_energy_from_the_fermi_level_eV": 73.1, "counted_from": "the Fermi level"}, "ground_state": {"method": "r²SCAN", "program": "dft", "energy_above_hull_meV_per_atom": 0, "magnetic_order": "none"}, "notes_on_the_results": {"notes": ["The same calculation in plain r²SCAN gives 74.63 eV. Part of that difference is the core's own, and alike in all of the element's crystals."]}, "run_times": {"this_property": ["HSE06 single point (3 atoms, 8×8×8 k-mesh): 12 s on 16 vCPUs (AMD EPYC).", "HSE06 ΔSCF core-level binding energy from a ground state and a spin-polarised core-hole run (24 atoms, 4×4×4 k-mesh): 4.1 min on 16 vCPUs (AMD EPYC).", "r²SCAN single point (3 atoms, 8×8×8 k-mesh): 3 s on 4 vCPUs (AMD EPYC).", "r²SCAN ΔSCF core-level binding energy from a ground state and a spin-polarised core-hole run (24 atoms, 4×4×4 k-mesh): 23 s on 16 vCPUs (AMD EPYC).", "Together these used 75 vCPU-minutes."]}}